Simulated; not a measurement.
{"formula": "PaRu2Au", "space_group": "P4/mmm", "property": "Mössbauer parameters", "of": {"nucleus": "197Au"}, "method": {"name": "r²SCAN", "program": "dft", "known_error": "Those of linear gold(I) were 11 to 38% too small, and those of square-planar gold(III) up to 1.9 mm/s off, most of all where the measured one is near zero. These runs use the DFT code's usual PAW data, as the ground state did."}, "notes": ["The hyperfine field rests on the calculated magnetic order, leaves out its orbital and dipolar parts, which can be as large, and isn't given as a value. It has hardly been tested at this nucleus, and may be several times off.", "Spin–orbit coupling is left out, which can move the gradients at and beside Pa and Au. In our tests it moved some heavy elements' by next to nothing, and Bi's in Bi₂Se₃ by over half.", "The gradients are those of the magnetic state, whose order, uneven filling of the orbitals or slight distortion can give a site a gradient or an asymmetry that the structure's symmetry forbids.", "The line was fitted to shifts from −1.47 to +2.45 mm/s, so one outside that range may be further off.", "The remaining notes are on the crystal's structure and ground state.", "Few compounds of Pa have been made, so a missing competing phase is likelier than usual.", "DFT can miss strong correlation in the 5f bands of protactinium, so the real states at the Fermi level may be quite different.", "The magnetic orders were compared without spin–orbit coupling, which is strong on Ru, and can change which is lowest."], "caution": "The crystal's structure or ground state is in some doubt; see the notes after the results.", "structure": {"cell": {"a": 4.245, "c": 3.802}, "sites": [["Pa", "1a", 0, 0, 0], ["Ru", "2e", 0, 0.5, 0.5], ["Au", "1c", 0.5, 0.5, 0]], "relaxed_in": "r²SCAN", "starting_structure": "a calculated one from the Open Quantum Materials Database"}, "values": {"sites": {"Au": {"isomer_shift_mm_per_s": null, "quadrupole_splitting_mm_per_s": -1.04, "Vzz_1e21_V_per_m2": -9.82, "asymmetry": 0, "Vzz_axis": "along c", "contact_hyperfine_field_T": null}}}, "ground_state": {"method": "r²SCAN", "program": "dft", "energy_above_hull_meV_per_atom": 0, "magnetic_order": "ferromagnetic"}, "notes_on_the_results": {"notes": ["The parameters are for atoms at rest. Velocities are for the γ ray of 77.3 keV. The splitting has the sign of eQVzz, for the ground level's tabulated quadrupole moment Q of +547 mb (Stone, IAEA, INDC(NDS)-0833, 2021).", "At Au the isomer shift comes out as +4.48 mm/s.", "At Au the calculation gives a contact hyperfine field of −36.5 T, counted as positive along the crystal's net spin moment.", "By Löwdin's projections in the DFT code, Au's d orbitals hold 9.42 electrons, and dxy + dx²−y² − (dxz + dyz)/2 − dz² is −0.05, with z along the axis of Vzz. These counts move charge from anions to cations, so they compare only between sites with like neighbours, and to about 0.03 electron. A positive imbalance makes Vzz more positive, but uneven p orbitals, which aren't counted, often outweigh it.", "The isomer shift is against a source in Pt, from the density at the nucleus by a straight line that is fitted to the measured shifts of 12 sites. It misses those by nearly a fifth of their range, so the shift isn't given as a value.", "The remaining notes are on the crystal's structure and ground state.", "DFT often gives a metal weak moments that the real one lacks, so this one's may not be real."]}, "run_times": {"this_property": ["r²SCAN single point with electric field gradients (4 atoms, 14,196 k-points, spin-polarised): 3.0 min on 16 vCPUs (Intel Xeon).", "r²SCAN single point with electric field gradients on a coarser k-mesh as a check (4 atoms, 5,600 k-points, spin-polarised): 2.4 min on 4 vCPUs (Intel Xeon).", "r²SCAN single point (4 atoms, 2,904 k-points, spin-polarised): 1.9 min on 4 vCPUs (Intel Xeon).", "Together these used 64 vCPU-minutes."]}}